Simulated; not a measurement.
{"formula": "La3Ge", "space_group": "Pnma", "property": "magnetic ground state among collinear orders", "method": {"name": "r²SCAN", "program": "dft", "known_error": "On metals with no moment on V to Ni or in an f shell in our tests, it told rightly whether a magnet has a net moment or is an antiferromagnet in 4 of 7, gave moments to 7 of 18 that have no magnetic order, and made weak magnets' moments several times too large. Its competing phases and elements may have used any of our builds. Put on one zero, their energies agreed within 0.13 meV per atom in nine of ten, but about one magnetic run in fifty ended in another state."}, "notes": ["The moments are spins alone, and a site's is that within a sphere whose radius is about 0.4 of its atom's shortest bond.", "A label such as La1 counts that element's sites, in the structure's order.", "The polarisation is averaged over about 0.1 eV."], "caution": "Some of these results are doubtful; see the notes after them.", "structure": {"cell": {"a": 8.157, "b": 9.79, "c": 6.703}, "sites": [["La", "4c", 0.0289, 0.25, 0.1373], ["La", "8d", 0.1819, 0.0574, 0.6319], ["Ge", "4c", 0.3759, 0.25, 0.9249]], "relaxed_in": "r²SCAN", "starting_structure": "a calculated one from the Open Quantum Materials Database"}, "values": {"magnetic_order": "ferromagnetic", "kind_of_order_is_decided_in_this_method": false, "net_moment_μB_per_formula_unit": 1.02, "magnetisation_T": 0.089, "site_moments_μB": {"La1": 0.1, "La2": 0.16}, "spin_polarisation_at_fermi_level_percent": 20, "list_of_orders": [{"order": "parallel spins", "energy_meV_per_magnetic_atom": 0}, {"order": "spins opposed in all of the La1–La1 pairs at 6.70 Å (0.2 μB on only 1/6 of the La)", "energy_meV_per_magnetic_atom": 9.8}, {"order": "spins opposed in all of the La2–La2 pairs at 3.77 Å (0.2 μB on only 1/3 of the La)", "energy_meV_per_magnetic_atom": 14.2}]}, "ground_state": {"method": "r²SCAN", "program": "dft", "energy_above_hull_meV_per_atom": 21}, "notes_on_the_results": {"notes": ["By their coarse meshes of k-points, the list's energies can be several meV off.", "The magnetic order is undecided, since a rougher run with opposed spins, which are slight within the atomic spheres, ended near or below parallel spins and wasn't followed up. The values are for the lowest of the other states. DFT often gives a metal weak moments that the real one lacks, so this one's may not be real.", "No state is clearly lower than this one, of those found from 13 collinear starts. The list's distances and energies, per La, are from rougher runs with fewer k-points, on the structure relaxed from parallel spins. With the two compared states relaxed and with the full k-points, the best other state lies 7.1 meV per La higher. The list leaves out the state without moments, which lies at +24. One rougher run, whose opposed spins are slight within the atomic spheres, ended 1.5 meV per La above parallel spins, and isn't counted among the other states. So parallel spins may lead by less or not at all."]}}